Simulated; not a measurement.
{"formula": "RbZn(HSeO3)2Cl", "space_group": "P2/c", "property": "point defect", "of": {"defect": "O vacancy", "site": ["O", "4g", 0.0326, 0.2155, 0.926]}, "method": {"name": "DD-RSH-CAM supercell at one k-point, with the atoms held where r²SCAN left them after a search in PBEsol, and corrected for its size", "program": "VASP 6.6.1, with our DFT code for the band gap and the permittivities, and pydefect 0.10.1 for the correction", "known_error": "Seven anion vacancies' levels were 0.2 eV from measured ones on average."}, "notes": ["A charge more negative than −2 would be unusual for this defect, and isn't counted.", "Only the nearest neighbours are listed, so longer bonds may be left out.", "In our tests on nine oxides of Zn, Cd or main-group metals, DD-RSH-CAM's gap was always wider than the measured one, by 0.7 eV on average. So this gap may be too wide, and levels may lie nearer one edge or both than is given.", "The remaining notes are on the crystal's structure and ground state.", "The gap in r²SCAN is typically 20 to 30% too narrow, by our tests."], "caution": "Some of these results are doubtful; see the notes after them.", "structure": {"cell": {"a": 6.426, "b": 6.157, "c": 10.733, "beta": 103.28}, "sites": [["Rb", "2e", 0, 0.1628, 0.25], ["Zn", "2f", 0.5, 0.5605, 0.25], ["H", "4g", 0.0687, 0.341, 0.589], ["Se", "4g", 0.2954, 0.311, 0.9886], ["Cl", "2f", 0.5, 0.9338, 0.25], ["O", "4g", 0.0326, 0.2155, 0.926], ["O", "4g", 0.2463, 0.4523, 0.1157], ["O", "4g", 0.3135, 0.491, 0.3835]], "relaxed_in": "r²SCAN", "starting_structure": "a measured one from the Crystallography Open Database"}, "values": {"host_band_gap_eV": 8.04, "stable_charges": [2, 1, 0], "further_charges_may_be_stable": true, "transition_levels": [{"charges": "+2/+1", "above_valence_band_eV": 3.07, "below_conduction_band_eV": 4.98}, {"charges": "+1/0", "above_valence_band_eV": 3.55, "below_conduction_band_eV": 4.49}]}, "ground_state": {"method": "r²SCAN", "program": "our DFT code", "energy_above_hull_meV_per_atom": 0, "magnetic_order": "none"}, "notes_on_the_results": {"notes": ["Charges from +2 to −4 were calculated, in a supercell of 104 atoms whose images lie 12.3 Å apart. There, at one mean-value k-point, away from Γ, VASP relaxed 20 defect structures with PBEsol, and then, with r²SCAN, the best at each charge that the defect held. A relaxation stops, often at its first step in the second functional, once it is predicted to gain under 4 meV more in the first or 8 meV in the second, and that gain is counted. One that runs out of steps may have up to 50 meV left. The size correction (after Kumagai and Oba) uses a static permittivity of 4.5 to 8.0 by axis. Of three sites it is on the one that is lowest at a charge of +2, by 0.05 and 0.20 eV in PBEsol. Its other charges were started only there, and on another site its levels may differ.", "VASP then ran DD-RSH-CAM on seven of the defect's structures and on the perfect cell, with the atoms held. Those are the states that were stable in r²SCAN or might become so, and the hybrid hasn't tested any other charge. The valence-band top is the perfect cell's highest level, moved by r²SCAN's step from its k-point to the true top, and the gap of 8.0 eV is DD-RSH-CAM's by our DFT code. DD-RSH-CAM's share of exact exchange falls from 100% at short range to 36% at long range, which is the inverse of the crystal's electronic permittivity, and is half way between at 0.4 Å.", "The study in r²SCAN has these doubts. At a charge of −2, but for the move of the conduction-band bottom to HSE06's, electrons are bound hardly more deeply than in the perfect crystal, if at all, and may lie on the host. So that charge isn't counted. At a charge of −4, but for the move of the conduction-band bottom to HSE06's, electrons are bound hardly more deeply than in the perfect crystal, if at all, and may lie on the host. So that charge isn't counted. Whether a charge more negative than 0 is stable isn't known, since that turns on an energy that this method can't give. The hybrid ran only on its structures, so a level beside a charge of −2 and −4 isn't settled here either.", "As the Fermi level rises through the gap, the defect's charge seems to go from +2 to +1, then 0, then −4. (+2/+1) lies 3.07 eV above the valence-band top and 4.98 eV below the conduction-band bottom. (+1/0) lies 3.55 eV above the valence-band top and 4.49 eV below the conduction-band bottom. (0/−4) isn't settled, and came out 5.90 eV above the valence-band top and 2.15 eV below the conduction-band bottom. It takes more than one electron at once (negative U), and there the charge −1 lies 0.15 eV higher, −2 lies 0.06 eV higher and −3 lies 0.79 eV higher.", "Counting from the valence-band top, the study from r²SCAN's energies, in HSE06's gap of 5.9 eV, has (+2/+1) at 1.68 eV; (+1/0) at 2.16 eV; (0/−2) at 4.13 eV; (−2/−4) at 4.43 eV. That puts (+2/+1) 4.22 eV, (+1/0) 3.74 eV, (0/−2) 1.77 eV and (−2/−4) 1.48 eV below HSE06's conduction-band bottom. Not all of that study's levels are settled.", "At a charge of +2, its nearest H (at first 1.00 Å away) moves about 0.7 Å outwards. At a charge of +1, with one unpaired electron and 84% of the atoms' spin on one Se and one O, its nearest H (at first 1.00 Å away) moves about 0.65 Å outwards. At a charge of 0, its nearest H (at first 1.00 Å away) moves about 0.75 Å outwards. At a charge of −4, one H atom nearby moves 3.3 Å, into the empty site, and then has 1 Se at 1.46 Å.", "At a charge of −4, DD-RSH-CAM leaves a force of 2.7 eV/Å, net of any in the perfect cell, on an atom, so that state might gain up to some tenths of an eV by relaxing.", "At a charge of −4 the defect has more electrons than its kind usually holds. The extra electrons may be trapped on the host's atoms beside it, and no run shows whether they would be lower if trapped far away."]}, "run_times": {"this_property": ["Our DFT code, r²SCAN DFPT permittivity and Born charges with their ground state (26 atoms, 24 k-points, further k-points of its own for the field's response): 22 s on 16 vCPUs (AMD EPYC).", "Our DFT code, RPA@r²SCAN dielectric matrix at one q-point with its ground state (26 atoms, 2 k-points, 1,724 empty bands, 150 eV screening cutoff): 92 s on 16 vCPUs (Intel Xeon).", "Our DFT code, DD-RSH-CAM single point (26 atoms, 12 k-points): 2.5 min on 16 vCPUs (Intel Xeon).", "Our DFT code, DD-RSH-CAM's screened stand-in single point with band energies (26 atoms, 12 k-points, bands at 1 k-point): 1.8 min on 16 vCPUs (Intel Xeon).", "Our DFT code, r²SCAN single point (26 atoms, 24 k-points): 14 s on 4 vCPUs (Intel Xeon).", "Our DFT code, HSE06 single point with band energies (26 atoms, 12 k-points, bands at 1 k-point): 61 s on 16 vCPUs (Intel Xeon).", "Our DFT code, r²SCAN single point with band energies (26 atoms, 48 k-points, bands at 4 k-points): 13 s on 16 vCPUs (Intel Xeon).", "Our DFT code, r²SCAN DFPT Γ-point phonons, permittivity and Born charges with their ground state (26 atoms, 24 k-points, further k-points of its own for the field's response): 77 s on 16 vCPUs (Intel Xeon).", "pydefect, finite-size charge corrections, 29 runs: 1 to 4 s each on 4 vCPUs, summing to 68 s.", "Its runs, timed or not, include those on the perfect crystal, and the semilocal search for the defect's structures."]}}